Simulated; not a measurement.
{"formula": "TbYH2I4", "space_group": "P-6m2", "property": "effective masses", "method": {"name": "r²SCAN+rVV10 without spin–orbit coupling or phonons, as the bare bands' conductivity masses, averaged over each edge's carriers at 300 K", "program": "Our DFT code and BoltzTraP2 26.3.1", "known_error": "We have no test with 4f electrons in the core, and in our tests against HSE06 with spin–orbit coupling, r²SCAN's mean masses were 8% off for the electrons of 12 semiconductors and 13% off for the holes of nine, which were mostly too light."}, "notes": ["A carrier's mass is the harmonic mean over directions.", "The distance to the next band is the least at one k-point, among the states within 0.1 eV of the edge.", "Spin–orbit coupling on its heavy atoms can change the masses markedly.", "Real 4f levels, which are left out, can lie within the gap, and then take the place of a band edge.", "Coordinates of k are in the reciprocal axes of the conventional cell.", "The remaining notes are on the crystal's structure and ground state.", "Tb is calculated as trivalent, with its 4f electrons held in the core, so their moment and levels are left out. Its PAW file is pslibrary's, regenerated with an added f projector that was set by agreement with VASP.", "The gap in r²SCAN+rVV10 is usually too narrow, but the 4f levels that are left out, above all Pr's and Tb's, can really lie inside a wide gap, and make the real one narrower still.", "With spin–orbit coupling a gap in r²SCAN+rVV10 is usually too narrow, so it needn't be nearer the real one than the gap without.", "The ground state's values with spin–orbit coupling are our DFT code's without it, plus the changes that VASP finds in r²SCAN, since our DFT code can't add it with our PAW files that hold 4f electrons in the core."], "caution": "The crystal's structure or ground state is in some doubt; see the notes after the results.", "structure": {"cell": {"a": 3.987, "c": 15.448}, "sites": [["Tb", "1a", 0, 0, 0], ["Y", "1b", 0, 0, 0.5], ["H", "1c", "1/3", "2/3", 0], ["H", "1f", "2/3", "1/3", 0.5], ["I", "2h", "1/3", "2/3", 0.3633], ["I", "2i", "2/3", "1/3", 0.1368]], "relaxed_in": "r²SCAN+rVV10", "starting_structure": "a calculated one from the Open Quantum Materials Database"}, "values": {"electron_mass_mₑ": 0.84, "electron_masses_by_direction_mₑ": {"in the ab plane": 1.3, "along c": 0.49}, "electron_density_of_states_mass_mₑ": 4.0, "effective_density_of_conduction_states_at_300_K_per_cm3": 2e+20, "conduction_bottom_at": "near k = (0.2, 0, 0)", "distance_to_the_next_conduction_band_eV": 0.34, "hole_mass_mₑ": 1.1, "hole_masses_by_direction_mₑ": {"in the ab plane": 1.3, "along c": 0.76}, "hole_density_of_states_mass_mₑ": 1.8, "effective_density_of_valence_states_at_300_K_per_cm3": 6e+19, "valence_top_at": "near k = (0.03, 0.01, 0)", "distance_to_the_next_valence_band_eV": 0.23}, "ground_state": {"method": "r²SCAN+rVV10", "program": "our DFT code", "energy_above_hull_meV_per_atom": 0, "magnetic_order_without_4f_moments": "none"}, "notes_on_the_results": {"notes": ["The remaining notes are on the crystal's structure and ground state.", "The ground state's band edges weren't searched for again with spin–orbit coupling, so its gap with that may be too wide."]}, "run_times": {"this_property": ["Our DFT code, r²SCAN+rVV10 single point with band energies, 3 runs (8 atoms, 72 k-points): from 8 s (bands at 2 k-points) to 20 s (bands at 84 k-points) on 4 vCPUs (Intel Xeon), summing to 42 s.", "Our DFT code, r²SCAN+rVV10 single point with band energies, 4 runs (8 atoms, 72 k-points): from 9 s (bands at 121 k-points) to 28 s (bands at 320 k-points) on 16 vCPUs (Intel Xeon), summing to 68 s.", "BoltzTraP2, band interpolation and Boltzmann transport (8 atoms, 12 bands, 450 irreducible k-points): 33 s on 4 vCPUs (AMD EPYC).", "Together these used 23 vCPU-minutes."]}}